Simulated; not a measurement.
{"formula": "YAlS3", "space_group": "Pnma", "property": "surface energy and band edges", "of": {"face": "(0 1 0)", "termination": "half a plane of Al, with S at 0.52 Å beneath it as cut"}, "method": {"name": "r²SCAN on a slab, with HSE06 for the band edges that are marked so", "program": "dft", "known_error": "In our tests on ten faces, ionisation energies were on average 0.4 eV off in HSE06 and 0.8 in r²SCAN, and up to 1.1 and 1.7 too low (MgO), and seven faces' affinities 0.3 and 0.4 eV off on average, and up to 0.9 and 1.2; the surface energy is untested."}, "notes": ["The band edges are the crystal's own, and leave out the face's states in the gap.", "The cut leaves half of one plane on each side, and a face that ends in a whole plane can have very different values.", "The cut breaks 14.1 Al–S (2.40 to 2.49 Å) and 9.4 Y–S (3.16 Å) bonds per nm², for the two new faces together.", "The slab is bare and stoichiometric. A learned potential (PET-OMat) chose its cut and starting positions, from which r²SCAN relaxed it, with its middle held. A reconstruction may have been missed.", "The remaining notes are on the crystal's structure and ground state.", "The gap in r²SCAN is typically 20 to 30% too narrow, by our tests."], "caution": "The crystal's structure or ground state is in some doubt; see the notes after the results.", "structure": {"cell": {"a": 6.794, "b": 9.048, "c": 6.255}, "sites": [["Y", "4c", 0.1012, 0.25, 0.4641], ["Al", "4a", 0, 0, 0], ["S", "4c", 0.4713, 0.25, 0.6239], ["S", "8d", 0.1841, 0.5578, 0.6836]], "relaxed_in": "r²SCAN", "starting_structure": "a calculated one from the Alexandria database", "slab": {"atoms": 60, "thickness_A": 27.1, "surface_cell": {"a": 6.25, "b": 6.79, "gamma": 90.0}}}, "values": {"surface_energy_J_per_m2": 0.78, "ionisation_energy_eV": 6.03, "electron_affinity_eV": 3.34, "ionisation_energy_hse06_eV": 6.36, "electron_affinity_hse06_eV": 3.17, "gap_at_face_eV": 2.56, "empty_surface_states_below_conduction_bottom_eV": 0.12, "tensile_surface_stress_averaged_over_directions_N_per_m": -0.4, "outer_atoms_move_out_from_slab_middle_A": {"Al": -0.52}}, "ground_state": {"method": "r²SCAN", "program": "dft", "energy_above_hull_meV_per_atom": 46, "magnetic_order": "none"}, "notes_on_the_results": {"notes": ["The remaining notes are on the crystal's structure and ground state.", "Another structure of this formula, one from Alexandria in space group Ama2, lies 8 meV per atom below the crystal."]}, "run_times": {"this_property": ["The learned potential PET-OMat, first guess at the structure, which DFT may not use (20 atoms): 13 s on 4 vCPUs (Intel Xeon).", "The learned potential PET-OMat, screening and relaxations of candidate slabs, 3 runs (at most 128 atoms): from 82 s (1 face) to 7.6 min (14 faces) on 16 vCPUs (Intel Xeon), summing to 11 min.", "r²SCAN relaxation in a fixed cell, 8 runs (cell with vacuum): from 11 s (40 atoms, 6 k-points, 5 steps) to 4.9 min (120 atoms, 4 k-points, 13 steps) on 16 vCPUs, summing to 13 min.", "r²SCAN single point, 10 runs (cell with vacuum): from 10 s (40 atoms, 12 k-points) to 80 s (120 atoms, 6 k-points) on 16 vCPUs, summing to 6.9 min.", "r²SCAN single point, 5 runs: from 14 s (20 atoms, 36 k-points) to 36 s (40 atoms, 4 k-points, cell with vacuum) on 4 vCPUs, summing to 1.8 min.", "r²SCAN single point with band energies, 4 runs (cell with vacuum): from 71 s (60 atoms, 12 k-points, bands at 14 k-points) to 4.5 min (120 atoms, 6 k-points, bands at 14 k-points) on 16 vCPUs (Intel Xeon), summing to 11 min.", "r²SCAN single point with band energies, 2 runs (20 atoms, bands at 1 k-point): 16 s (36 k-points) and 17 s (24 k-points) on 4 vCPUs (Intel Xeon).", "HSE06 single point with band energies (20 atoms, 36 k-points, bands at 4 k-points): 42 s on 16 vCPUs (Intel Xeon).", "HSE06 single point, 4 runs (cell with vacuum): from 45 s (40 atoms, 4 k-points) to 2.1 min (80 atoms, 2 k-points) on 16 vCPUs (Intel Xeon), summing to 5.6 min.", "Together these used 13 vCPU-hours.", "These runs were for 4 cuts of its faces together."]}}